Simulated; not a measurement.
{"material": "amorphous Si₉₀N₁₀ at 2.432 g/cm³", "nominal_atomic_percent": {"N": 10.0, "Si": 90.0}, "how_its_cells_were_made": "Learned potentials (NEPs) cooled 6 melts of about 100 atoms (starting temperature 2500 to 2800 K) at 4.7 to 20 K/ps, at the stated density. Of several coolings of each, the amorphous one of lowest energy was annealed by the learned potential PET-MAD. The amorphous ones were 4 from NEP89 and 2 from the NEP fitted to PBEsol. VASP, in r²SCAN+rVV10 without spin, then relaxed each glass's atoms at 0 K. Springs hindered gas molecules from forming while it was hot. The density is an input. So fast a quench leaves far more dangling bonds than a real film has, and the composition may really crystallise or unmix.", "cell": "Number 3 of 6. One cell's values scatter about the glass's.", "atoms_in_the_cell": {"N": 10, "Si": 90}, "structure": {"method": "A learned potential's quench, last relaxed in r²SCAN+rVV10 by our DFT code.", "cubic_cell_side_angstrom": 12.213, "positions_angstrom": {"N": [[8.22, 8.73, 0.9], [5.85, 10.16, 12.1], [10.66, 4.95, 3.95], [1.09, 3.0, 11.74], [7.31, 9.82, 9.8], [3.7, 9.16, 3.71], [1.8, 5.56, 10.76], [5.46, 2.9, 8.38], [11.72, 0.11, 8.54], [2.45, 10.8, 6.44]], "Si": [[1.69, 0.8, 3.93], [6.84, 3.48, 9.34], [0.45, 3.67, 1.04], [0.22, 6.77, 6.46], [1.17, 7.84, 8.27], [2.19, 2.36, 8.61], [11.63, 8.97, 1.08], [11.74, 3.79, 4.69], [0.36, 7.86, 4.43], [12.15, 9.91, 11.24], [8.54, 0.37, 8.49], [5.84, 9.26, 10.58], [0.07, 2.2, 2.97], [5.12, 7.38, 0.95], [6.37, 11.86, 11.96], [11.52, 8.39, 9.63], [11.96, 10.15, 4.51], [8.2, 2.11, 10.68], [2.89, 0.15, 0.01], [8.45, 7.27, 12.16], [8.19, 4.31, 7.69], [2.6, 6.88, 9.84], [10.7, 4.62, 12.13], [8.8, 9.71, 4.02], [7.67, 9.26, 8.19], [1.07, 11.59, 5.76], [11.49, 4.12, 8.7], [5.32, 3.39, 0.18], [4.84, 4.24, 7.39], [2.41, 10.26, 11.21], [2.93, 9.86, 2.33], [0.94, 1.26, 11.64], [3.4, 1.69, 5.22], [2.24, 4.95, 1.88], [3.0, 8.41, 0.41], [3.29, 0.04, 2.35], [4.53, 6.03, 8.9], [6.7, 10.28, 3.23], [10.92, 6.6, 3.38], [8.65, 2.49, 2.59], [7.66, 3.17, 0.51], [10.16, 7.2, 6.71], [4.36, 4.0, 2.22], [2.78, 9.34, 7.37], [4.92, 11.8, 8.15], [5.4, 6.08, 2.89], [10.28, 11.44, 11.3], [6.89, 1.5, 3.63], [2.82, 3.47, 6.61], [11.93, 0.27, 1.32], [9.82, 5.73, 8.54], [3.9, 10.01, 9.36], [4.87, 10.08, 4.68], [7.88, 0.62, 5.54], [3.96, 7.46, 4.19], [4.6, 8.29, 6.26], [1.37, 4.95, 5.51], [11.22, 2.73, 6.74], [7.34, 5.88, 4.22], [7.01, 11.38, 7.2], [1.75, 6.37, 0.14], [9.91, 11.52, 5.09], [9.51, 9.54, 1.78], [7.23, 12.16, 1.92], [4.75, 1.3, 11.37], [8.05, 11.32, 10.41], [6.15, 7.36, 7.7], [9.51, 11.82, 1.29], [9.04, 7.47, 4.6], [2.01, 6.33, 3.76], [10.41, 11.49, 7.62], [10.29, 6.67, 10.76], [4.63, 1.89, 3.27], [6.36, 7.04, 11.25], [0.61, 10.5, 2.39], [9.06, 4.61, 3.3], [0.49, 1.02, 7.42], [6.64, 5.43, 6.4], [10.36, 2.92, 10.37], [1.24, 3.97, 10.24], [10.28, 0.88, 3.17], [8.76, 5.21, 1.04], [10.04, 9.17, 7.98], [6.51, 9.17, 1.21], [4.43, 1.65, 9.05], [5.67, 4.97, 10.65], [8.92, 2.2, 6.99], [3.91, 11.74, 6.07], [11.44, 0.82, 10.13], [11.76, 6.69, 1.08]]}}, "density": {"method": "It's an input.", "g_per_cm3": 2.43}, "pressure": {"method": "The static pressure at that density, in r²SCAN+rVV10 by our DFT code.", "known_error": "It was within 1.5 GPa of VASP's in 19 films. It depends on the quench, and isn't a prediction of a deposited film's stress.", "gpa": 0.6}, "thermal_conductivity": {"method": "Calculated by the harmonic theory of Allen and Feldman, in r²SCAN+rVV10 without spin, by our plane-wave PAW DFT code. That relaxed the cell's atoms again at its volume, to 0.003 eV/Å, and found its force constants by perturbation theory, at 500 eV and the k-point (¼, ¼, ¼). They were interpolated to 4×4×4 wavevectors. The long-ranged forces of the Born charges are left out in this cell, where the filled and empty levels at that k-point, which may be a defect's, lie within 0.5 eV, and the levels there are smeared by 0.05 eV. A mode's diffusivity sums its couplings to the others by the heat flux, and we gave that sum's delta function a Gaussian's standard deviation of 1.1 meV, which is four spacings of the lower half of the modes. The modes have Bose–Einstein statistics, and the structure is frozen at every temperature. Anharmonicity, the long free paths of sound waves, any electrons' heat and a film's interfaces are left out.", "known_error": "It failed its check, and can read far too low. For 17 films of silicon nitride, silicon and carbon at room temperature, it gave a median 0.7 of the measured value, and 0.4 to 1.0 for eight in ten. It told them apart no better than one constant does. Hydrogenated silicon came out at a third of the measured value, and a bulk diamond-like carbon at under a tenth. Three carbon films read 0.8 to 1.5 at room temperature, and 0.4 to 0.9 at 100 K.", "cautions": ["Some of these results are doubtful; see the notes after them."], "at_300_k_w_per_m_k": 0.765, "along_x_y_and_z_at_300_k_w_per_m_k": [0.733, 0.785, 0.778], "by_temperature_w_per_m_k": {"100 K": 0.445, "150 K": 0.596, "200 K": 0.682, "250 K": 0.733, "300 K": 0.765, "400 K": 0.801, "500 K": 0.819, "600 K": 0.829}, "notes_on_the_results": {"cautions": ["In this cell, halving or doubling the Gaussian changes the value at 100 K by 11%."]}}, "run_times": ["r²SCAN+rVV10 relaxation, perturbation theory and Allen–Feldman sums in our DFT code (100 atoms): 717 s on 16 vCPUs (AMD EPYC)."]}